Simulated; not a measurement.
{"formula": "Zr2TaGa2", "space_group": "P4/mbm", "property": "relaxed structure and formation energy", "method": {"name": "r²SCAN", "program": "dft", "known_error": "On alloys and other crystals with few anions or none in our tests, it missed measured formation enthalpies by 0.05 eV per atom and volumes by 1.5% on average. Its competing phases and elements may have used any of our builds. Put on one zero, their energies agreed within 0.13 meV per atom in nine of ten, but about one magnetic run in fifty ended in another state."}, "notes": ["A learned potential took the relaxation's first steps, and DFT finished it. No distortion of lower symmetry was looked for, except any that an order of spins or orbitals brings, so the crystal may be unstable against one.", "The values with spin–orbit coupling rest on a further run, with no atom moved and the spins started along c. All the others leave it out.", "The hull is built from a list of measured and predicted phases of these elements, in the same method. Most of those were relaxed by a learned potential and then loosely by DFT, which in a few left the potential's cell as it was.", "In our tests the cohesive energies of 22 transition metals missed by 0.4 eV per atom on average, and a compound carries its elements' errors in proportion.", "The states at the Fermi level are averaged over about 0.1 eV.", "The formation energy is relative to ω-Zr (lower in r²SCAN than its usual form), bcc Ta and α-Ga.", "Our list of phases has no other structure of this formula, so none was compared.", "The magnetic orders were compared without spin–orbit coupling, which is strong on Ta, and can change which is lowest."], "caution": "Some of these results are doubtful; see the notes after them.", "values": {"formation_energy_eV_per_atom": -0.526, "energy_above_hull_meV_per_atom": 55, "cohesive_energy_eV_per_atom": 5.53, "band_gap_eV": 0.0, "states_at_fermi_level_per_eV_per_atom": 0.69, "unenhanced_sommerfeld_coefficient_mJ_per_K2_per_mol_of_atoms": 1.62, "density_g_per_cm3": 8.94, "volume_Å3_per_atom": 18.69, "magnetic_order": "antiferromagnetic", "kind_of_order_is_decided_in_this_method": true, "net_moment_μB_per_formula_unit": 0.0, "formation_energy_with_spin_orbit_eV_per_atom": -0.527, "band_gap_with_spin_orbit_eV": 0.0, "states_at_fermi_level_with_spin_orbit_per_eV_per_atom": 0.7, "dimensions_of_bonding": 3, "is_polar": false, "nearest_neighbours_Å": {"Ga–Ga": 2.52, "Zr–Ga": 2.71, "Ta–Ga": 2.81}, "neighbours": {"Zr": "6 Ga (2 at 2.71 and 4 at 2.86 Å), 4 Ta at 3.20 Å and 7 Zr (1 at 3.56 and 6 at 3.70 Å)", "Ta": "4 Ga at 2.81 Å, 8 Zr at 3.20 Å and 2 Ta at 3.70 Å", "Ga": "1 Ga at 2.52 Å, 6 Zr (2 at 2.71 and 4 at 2.86 Å) and 2 Ta at 2.81 Å"}, "lowest_mixture_of_other_formulas": [{"formula": "ZrGa", "space_group": "I4_1/amd", "share_of_atoms": 0.8, "formation_energy_eV_per_atom": -0.724, "structure_is_from": "the Materials Project"}, {"formula": "Ta", "space_group": "P-42_1m", "share_of_atoms": 0.2, "formation_energy_eV_per_atom": -0.01, "lies_below_the_elements_reference": true, "structure_is_from": "the Materials Project"}], "energy_above_that_mixture_meV_per_atom": 55}, "structure": {"cell": {"a": 7.111, "c": 3.696}, "sites": [["Zr", "4g", 0.1772, 0.6772, 0], ["Ta", "2b", 0, 0, 0.5], ["Ga", "4h", 0.3747, 0.8747, 0.5]], "relaxed_in": "r²SCAN", "before_relaxation": {"source": "a calculated one from the Alexandria database", "space_group": "P4/mbm", "cell": {"a": 7.145, "c": 3.707}, "sites": [["Zr", "4g", 0.1775, 0.6775, 0], ["Ta", "2b", 0, 0, 0.5], ["Ga", "4h", 0.3746, 0.8746, 0.5]]}}, "notes_on_the_results": {"notes": ["DFT often gives a metal weak moments that the real one lacks, so this one's may not be real."]}, "run_times": {"relaxation_and_ground_state": ["The learned potential PET-MAD, first guess at the structure, which DFT may not use (10 atoms): 15 s on 4 vCPUs (AMD EPYC).", "r²SCAN single point, 8 runs (10 atoms): from 8 s (180 k-points, light settings) to 18 s (500 k-points) on 4 vCPUs (AMD EPYC), summing to 1.8 min.", "r²SCAN single point, 7 runs (spin-polarised): from 9 s (10 atoms, 180 k-points, light settings) to 40 s (20 atoms, 250 k-points) on 16 vCPUs (AMD EPYC), summing to 2.0 min.", "r²SCAN relaxation, 2 runs (10 atoms, 192 k-points): 14 s (2 steps) and 19 s (4 steps) on 4 vCPUs (AMD EPYC).", "r²SCAN single point with band energies (20 atoms, 250 k-points, bands at 88 k-points, spin-polarised): 57 s on 16 vCPUs (AMD EPYC).", "r²SCAN single point with density of states (20 atoms, 54 k-points, 432-point k-mesh for the density of states, spin-polarised): 24 s on 16 vCPUs (AMD EPYC).", "r²SCAN+SOC single point with density of states (20 atoms, 54 k-points, 432-point k-mesh for the density of states): 80 s on 16 vCPUs (AMD EPYC).", "Together these used 86 vCPU-minutes."]}}